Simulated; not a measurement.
{"formula": "Ni2IrSn4", "space_group": "C2/m", "property": "Mössbauer parameters", "of": {"nucleus": "193Ir"}, "method": {"name": "r²SCAN", "program": "dft", "known_error": "These runs use's own PAW data, which differ from the ground state's."}, "notes": ["Spin–orbit coupling is left out, which can move the gradients at and beside Ir and Sn. In our tests it moved some heavy elements' by next to nothing, and Bi's in Bi₂Se₃ by over half."], "structure": {"cell": {"a": 12.42, "b": 4.092, "c": 5.299, "beta": 105.16}, "sites": [["Ni", "4i", 0.2195, 0, 0.3372], ["Ir", "2a", 0, 0, 0], ["Sn", "4i", 0.1758, 0, 0.8127], ["Sn", "4i", 0.4251, 0, 0.6764]], "relaxed_in": "r²SCAN", "starting_structure": "a calculated one from the Alexandria database"}, "values": {"sites": {"Ir": {"isomer_shift_mm_per_s": -0.35, "quadrupole_splitting_mm_per_s": 2.25, "Vzz_1e21_V_per_m2": 13.6, "asymmetry": 0.66, "Vzz_axis": "along b"}}}, "ground_state": {"method": "r²SCAN", "program": "dft", "energy_above_hull_meV_per_atom": 44, "magnetic_order": "none"}, "notes_on_the_results": {"notes": ["The parameters are for atoms at rest. Velocities are for the γ ray of 73 keV. The splitting has the sign of eQVzz, for the ground level's tabulated quadrupole moment Q of +751 mb (Stone, IAEA, INDC(NDS)-0833, 2021).", "By Löwdin's projections in the DFT code, Ir's d orbitals hold 8.28 electrons, and dxy + dx²−y² − (dxz + dyz)/2 − dz² is −0.04, with z along the axis of Vzz. These counts move charge from anions to cations, so they compare only between sites with like neighbours, and to about 0.03 electron. A positive imbalance makes Vzz more positive, but uneven p orbitals, which aren't counted, often outweigh it.", "The isomer shift is against Ir metal, from the density at the nucleus by a straight line that is fitted to the measured shifts of 7 sites. So few sites make the known error itself unsure, and five of them are complex ions, which we calculated in salts of our own choice."]}, "run_times": {"this_property": ["r²SCAN single point with electric field gradients (7 atoms, 3,120 k-points): 57 s on 16 vCPUs (Intel Xeon).", "r²SCAN single point with electric field gradients on a coarser k-mesh as a check (7 atoms, 1,500 k-points): 63 s on 4 vCPUs (Intel Xeon).", "r²SCAN single point (7 atoms, 768 k-points): 20 s on 16 vCPUs (AMD EPYC).", "Together these used 25 vCPU-minutes."]}}